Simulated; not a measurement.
{"formula": "Y3RuIn5", "space_group": "P-62m", "property": "optical response and colour of a metal", "method": {"name": "r²SCAN", "program": "dft", "known_error": "In our tests on 21 metals, its reflectance near 633 nm missed the measured one by 4 percentage points in the median, but by 19 to 28 in copper, TiN and AuAl₂, and in an earlier test by 38 in VN."}, "notes": ["The spectrum is that of independent particles, without local fields or spin–orbit coupling. The free electrons' damping isn't calculated, but taken as 0.1 eV. The transitions between bands are smeared by 0.1 eV, and their lifetimes, which would smooth peaks and dips, are left out.", "A reflectance is a flat surface's at normal incidence, and the colour is that of its mirror reflection in daylight. They and ε are means over polarisations. The film is free-standing and has that mean ε, and the sunlight is AM1.5G. The sphere is far smaller than the wavelength, and a value for a range is a mean over photon energy. The dip is the lowest clear local minimum from 390 to 750 nm, and its place is only rough.", "The lowest plasmon is taken as the first energy at which ε₁ rises through zero with an ε₂ under 2, or under 5 if that zero is sharp. The strongest peak of energy loss can lie far higher. Over 8 eV ε₁ often grazes zero, so the plasmon can be many eV wide, and another zero could have counted. Its energy hasn't been tested against measurement."], "structure": {"cell": {"a": 7.437, "c": 4.525}, "sites": [["Y", "3f", 0.3897, 0, 0], ["Ru", "1a", 0, 0, 0], ["In", "2d", "1/3", "2/3", 0.5], ["In", "3g", 0.7642, 0, 0.5]], "relaxed_in": "r²SCAN", "starting_structure": "a guess, made by putting other elements into another crystal's structure, and relaxing or resizing it with learned potentials"}, "values": {"unscreened_plasma_energy_of_free_electrons_eV": 3.19, "least_unscreened_plasma_energy_over_polarisations_eV": 2.92, "polarisation_of_plasmon_and_onset": "across c", "lowest_plasmon_eV": 12.59, "interband_onset_eV": null, "reflectance_percent": {"450 nm": 47, "550 nm": 49, "633 nm": 49, "650 nm": 49}, "permittivity_at_633_nm": {"ε1": 6.8, "ε2": 19}, "dip_in_reflectance": {"wavelength_nm": 460, "reflectance_percent": 47}, "interband_ε2": {"0.5 eV": 48, "0.75 eV": 31, "1 eV": 30, "1.25 eV": 17, "1.5 eV": 14, "2 eV": 19, "3 eV": 17, "5 eV": 8.6}, "colour_CIELAB": {"L*": 76, "a*": -1, "b*": 0, "C*": 1}, "sunlight_absorbed_by_an_opaque_piece_percent": 48, "daylight_through_a_10_nm_film_percent": 23, "width_of_hyperbolic_range_eV": 0.0, "absorption_of_a_small_sphere_in_water_um2_per_um3": {"400 to 700 nm": 13, "700 to 1350 nm": 6.6}, "mean_interband_ε2_from_800_to_2500_nm": 26}, "ground_state": {"method": "r²SCAN", "program": "dft", "energy_above_hull_meV_per_atom": 0, "magnetic_order": "none"}, "notes_on_the_results": {"notes": ["The free electrons' plasma energy is 3.19 eV (3.3 across c and 2.9 along c). The plasmon is given for light polarised across c, where the crystal conducts best. That polarisation's ε₁ first rises through zero at 0.85 eV, but with an ε₂ of 35 that is too damped to count as a plasmon. The lowest zero that is sharp, or has little loss, is the plasmon at 12.59 eV.", "Up to 8 eV, the mean ε₂ of the transitions between bands has a local peak of 20 at 2.3 eV. For light polarised across c, the ε₂ of the transitions between bands is already over 1 at 0.3 eV, the lowest energy that is looked at, so no onset is given. A clear window, in which it stays under 1 just above the plasmon, is looked for only where the plasmon lies under 5 eV.", "At 633 nm, depending on the polarisation, it reflects 49% across c and 47% along c, a contrast of 2 points.", "Between 0.5 and 5 eV, a small sphere of it in water absorbs with its most prominent peak at 1.35 eV, where its cross-section for each volume is 9.2 μm² per μm³ and ε is 0.30 + 9.7i for the polarisation that absorbs most. By 5 eV that cross-section has risen further, to 63. The sphere's plasmon needs ε₁ near −3.5 and a small ε₂.", "From 2.97 eV to 3.90 eV, ε₁ is negative for one polarisation and positive for another, and that is the widest of several such stretches. But to count as hyperbolic it has to be larger in size than ε₂ in both, and no such range is 0.05 eV wide. Within that stretch it comes nearest at 3.51 eV, where ε is −2.8 + 14i across c and 2.2 + 11i along c."]}, "run_times": {"this_property": ["r²SCAN single point with independent-particle optics (9 atoms, 360 k-points, 139 bands, k·p interpolation between the k-points): 1.9 min on 4 vCPUs (AMD EPYC)."]}}